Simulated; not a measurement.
{"formula": "C10H16N4O9Pb", "space_group": "P-1", "property": "electric field gradients and quadrupole couplings", "method": {"name": "r²SCAN+rVV10", "program": "dft", "known_error": "In our tests on 74 crystals, 83 quadrupole couplings of various elements lay typically 10% from the measured ones, and within 25% four times in five, though small ones can be far off."}, "notes": ["The gradients are for atoms at rest. Vzz is the tensor's principal value of largest size. A coupling is the size of eQVzz/h, for the isotope's tabulated quadrupole moment Q (Stone, IAEA, INDC(NDS)-0833, 2021). A site's number counts its element's sites in the structure's order.", "Spin–orbit coupling is left out, which can move the gradients at and beside Pb. In our tests it moved some heavy elements' by next to nothing, and Bi's in Bi₂Se₃ by over half.", "We haven't compared a gradient at Pb with measurement, so the known error doesn't cover it.", "Our tests had no ²H, and no ¹⁴N in a molecule. Where water or a CH₃, NH₃ or NH₄ group turns, a measured coupling is an average, and can be far smaller.", "The remaining notes are on the crystal's structure and ground state.", "In a crystal of molecules, the gap in r²SCAN+rVV10 was typically 35 to 45% narrower than by G₀W₀ in our tests."], "caution": "Some of these results are doubtful; see the notes after them.", "values": {"sites": {"N1": {"Vzz_1e21_V_per_m2": -10.6, "asymmetry": 0.04, "Vzz_axis": "at 49° to its shortest bond (to C)", "isotope": "14N", "quadrupole_coupling_size_MHz": 5.25, "highest_NQR_line_MHz": 3.99}, "N2": {"Vzz_1e21_V_per_m2": -10.7, "asymmetry": 0.01, "Vzz_axis": "at 49° to its shortest bond (to C)", "isotope": "14N", "quadrupole_coupling_size_MHz": 5.28, "highest_NQR_line_MHz": 3.97}, "N3": {"Vzz_1e21_V_per_m2": -10.6, "asymmetry": 0.0, "Vzz_axis": "along b", "isotope": "14N", "quadrupole_coupling_size_MHz": 5.25, "highest_NQR_line_MHz": 3.94}, "N4": {"Vzz_1e21_V_per_m2": -10.5, "asymmetry": 0.02, "Vzz_axis": "at 49° to its shortest bond (to C)", "isotope": "14N", "quadrupole_coupling_size_MHz": 5.17, "highest_NQR_line_MHz": 3.9}, "H1": {"Vzz_1e21_V_per_m2": 2.77, "asymmetry": 0.07, "isotope": "2H", "quadrupole_coupling_size_MHz": 0.191, "highest_NQR_line_MHz": 0.146}, "H2": {"Vzz_1e21_V_per_m2": 3.5, "asymmetry": 0.12, "isotope": "2H", "quadrupole_coupling_size_MHz": 0.242, "highest_NQR_line_MHz": 0.189}, "H3": {"Vzz_1e21_V_per_m2": 2.84, "asymmetry": 0.03, "isotope": "2H", "quadrupole_coupling_size_MHz": 0.197, "highest_NQR_line_MHz": 0.149}, "H4": {"Vzz_1e21_V_per_m2": 2.79, "asymmetry": 0.03, "isotope": "2H", "quadrupole_coupling_size_MHz": 0.193, "highest_NQR_line_MHz": 0.146}, "H5": {"Vzz_1e21_V_per_m2": 3.43, "asymmetry": 0.13, "isotope": "2H", "quadrupole_coupling_size_MHz": 0.237, "highest_NQR_line_MHz": 0.185}, "H6": {"Vzz_1e21_V_per_m2": 3.73, "asymmetry": 0.13, "isotope": "2H", "quadrupole_coupling_size_MHz": 0.258, "highest_NQR_line_MHz": 0.202}, "H7": {"Vzz_1e21_V_per_m2": 3.58, "asymmetry": 0.12, "isotope": "2H", "quadrupole_coupling_size_MHz": 0.247, "highest_NQR_line_MHz": 0.193}, "H8": {"Vzz_1e21_V_per_m2": 2.84, "asymmetry": 0.03, "isotope": "2H", "quadrupole_coupling_size_MHz": 0.196, "highest_NQR_line_MHz": 0.149}, "H9": {"Vzz_1e21_V_per_m2": 2.77, "asymmetry": 0.04, "isotope": "2H", "quadrupole_coupling_size_MHz": 0.191, "highest_NQR_line_MHz": 0.145}, "H10": {"Vzz_1e21_V_per_m2": 3.39, "asymmetry": 0.12, "isotope": "2H", "quadrupole_coupling_size_MHz": 0.234, "highest_NQR_line_MHz": 0.182}, "H11": {"Vzz_1e21_V_per_m2": 3.59, "asymmetry": 0.13, "isotope": "2H", "quadrupole_coupling_size_MHz": 0.248, "highest_NQR_line_MHz": 0.194}, "H12": {"Vzz_1e21_V_per_m2": 3.73, "asymmetry": 0.12, "isotope": "2H", "quadrupole_coupling_size_MHz": 0.258, "highest_NQR_line_MHz": 0.201}, "H13": {"Vzz_1e21_V_per_m2": 2.74, "asymmetry": 0.06, "isotope": "2H", "quadrupole_coupling_size_MHz": 0.189, "highest_NQR_line_MHz": 0.145}, "H14": {"Vzz_1e21_V_per_m2": 3.33, "asymmetry": 0.12, "isotope": "2H", "quadrupole_coupling_size_MHz": 0.23, "highest_NQR_line_MHz": 0.18}, "H15": {"Vzz_1e21_V_per_m2": 2.97, "asymmetry": 0.15, "isotope": "2H", "quadrupole_coupling_size_MHz": 0.206, "highest_NQR_line_MHz": 0.162}, "H16": {"Vzz_1e21_V_per_m2": 3.81, "asymmetry": 0.12, "isotope": "2H", "quadrupole_coupling_size_MHz": 0.263, "highest_NQR_line_MHz": 0.206}, "Pb": {"Vzz_1e21_V_per_m2": -5.45, "asymmetry": 0.5}, "C1": {"Vzz_1e21_V_per_m2": 3.33, "asymmetry": 0.6}, "C2": {"Vzz_1e21_V_per_m2": 3.4, "asymmetry": 0.07}, "C3": {"Vzz_1e21_V_per_m2": 4.17, "asymmetry": 0.05}, "C4": {"Vzz_1e21_V_per_m2": 3.43, "asymmetry": 0.54}, "C5": {"Vzz_1e21_V_per_m2": 3.6, "asymmetry": 0.2}, "C6": {"Vzz_1e21_V_per_m2": 3.65, "asymmetry": 0.56}, "C7": {"Vzz_1e21_V_per_m2": 3.34, "asymmetry": 0.27}, "C8": {"Vzz_1e21_V_per_m2": 4.22, "asymmetry": 0.06}, "C9": {"Vzz_1e21_V_per_m2": 3.3, "asymmetry": 0.6}, "C10": {"Vzz_1e21_V_per_m2": 3.63, "asymmetry": 0.2}, "O1": {"Vzz_1e21_V_per_m2": -12.1, "asymmetry": 0.44, "isotope": "17O", "quadrupole_coupling_size_MHz": 7.52, "highest_NQR_line_MHz": 2.18}, "O2": {"Vzz_1e21_V_per_m2": -13.6, "asymmetry": 0.81, "isotope": "17O", "quadrupole_coupling_size_MHz": 8.43, "highest_NQR_line_MHz": 2.3}, "O3": {"Vzz_1e21_V_per_m2": -11.6, "asymmetry": 0.63, "isotope": "17O", "quadrupole_coupling_size_MHz": 7.2, "highest_NQR_line_MHz": 2.02}, "O4": {"Vzz_1e21_V_per_m2": -12.1, "asymmetry": 0.88, "isotope": "17O", "quadrupole_coupling_size_MHz": 7.49, "highest_NQR_line_MHz": 2.02}, "O5": {"Vzz_1e21_V_per_m2": -13.2, "asymmetry": 0.81, "isotope": "17O", "quadrupole_coupling_size_MHz": 8.2, "highest_NQR_line_MHz": 2.24}, "O6": {"Vzz_1e21_V_per_m2": -12.7, "asymmetry": 0.88, "isotope": "17O", "quadrupole_coupling_size_MHz": 7.88, "highest_NQR_line_MHz": 2.13}, "O7": {"Vzz_1e21_V_per_m2": -12.9, "asymmetry": 0.57, "isotope": "17O", "quadrupole_coupling_size_MHz": 8.0, "highest_NQR_line_MHz": 2.27}, "O8": {"Vzz_1e21_V_per_m2": -13.6, "asymmetry": 0.39, "isotope": "17O", "quadrupole_coupling_size_MHz": 8.4, "highest_NQR_line_MHz": 2.45}, "O9": {"Vzz_1e21_V_per_m2": -12.7, "asymmetry": 0.84, "isotope": "17O", "quadrupole_coupling_size_MHz": 7.85, "highest_NQR_line_MHz": 2.13}}}, "structure": {"cell": {"a": 6.772, "b": 9.157, "c": 12.693, "alpha": 92.23, "beta": 104.57, "gamma": 100.96}, "sites": [["N", "2i", 0.0381, 0.2509, 0.4218], ["N", "2i", 0.1147, 0.2773, 0.5295], ["N", "2i", 0.2724, 0.6552, 0.0219], ["N", "2i", 0.3254, 0.6218, 0.1248], ["H", "2i", 0.0022, 0.3258, 0.2709], ["H", "2i", 0.2005, 0.0289, 0.1735], ["H", "2i", 0.1851, 0.5815, 0.8595], ["H", "2i", 0.2009, 0.5887, 0.3426], ["H", "2i", 0.2913, 0.8685, 0.0338], ["H", "2i", 0.3026, 0.1444, 0.2754], ["H", "2i", 0.2999, 0.9081, 0.4892], ["H", "2i", 0.2822, 0.2505, 0.0869], ["H", "2i", 0.2837, 0.4243, 0.6602], ["H", "2i", 0.3387, 0.0791, 0.4805], ["H", "2i", 0.2665, 0.0265, -0.0052], ["H", "2i", 0.3748, 0.8105, 0.7543], ["H", "2i", 0.3783, 0.463, 0.2324], ["H", "2i", 0.4416, 0.9312, 0.8531], ["H", "2i", 0.4211, 0.7682, 0.2294], ["H", "2i", 0.4569, 0.8034, 0.3559], ["Pb", "2i", 0.1147, 0.0438, 0.6792], ["C", "2i", 0.0703, 0.3589, 0.3574], ["C", "2i", 0.1688, 0.2776, 0.8646], ["C", "2i", 0.1847, 0.5019, 0.3972], ["C", "2i", 0.2229, 0.5466, 0.9415], ["C", "2i", 0.2227, 0.3966, 0.9588], ["C", "2i", 0.2284, 0.4109, 0.5719], ["C", "2i", 0.2709, 0.5283, 0.5087], ["C", "2i", 0.2785, 0.3635, 0.066], ["C", "2i", 0.3292, 0.4815, 0.1468], ["C", "2i", 0.4039, 0.6768, 0.561], ["O", "2i", 0.0893, 0.3124, 0.7711], ["O", "2i", 0.1686, 0.09, 0.2296], ["O", "2i", 0.2107, 0.1519, 0.886], ["O", "2i", 0.2318, 0.9934, 0.4864], ["O", "2i", 0.3055, 0.9733, 0.0596], ["O", "2i", 0.3189, 0.8668, 0.8025], ["O", "2i", 0.4474, 0.7717, 0.4962], ["O", "2i", 0.4634, 0.6956, 0.663], ["O", "2i", 0.5089, 0.1555, 0.7082]], "relaxed_in": "r²SCAN+rVV10", "starting_structure": "a measured one from the Crystallography Open Database"}, "ground_state": {"method": "r²SCAN+rVV10", "program": "dft", "energy_above_hull_meV_per_atom": 203, "magnetic_order": "none"}, "notes_on_the_results": {"notes": ["By Löwdin's projections, N1's p orbital along the axis of Vzz holds 1.55 electrons, and the two across it 1.08 each on average; N2's p orbital along the axis of Vzz holds 1.55 electrons, and the two across it 1.08 each on average; N3's p orbital along the axis of Vzz holds 1.56 electrons, and the two across it 1.08 each on average. These counts move charge from anions to cations, so they compare only between sites with like neighbours, and to about 0.03 electron. In our tests such counts followed large changes of a gradient, but not always those of about 10%.", "Where the asymmetry is near 1, Vzz's sign and axis say little.", "The remaining notes are on the crystal's structure and ground state.", "Its volume ends 6% smaller than in the measured structure from which it began. The calculation leaves out thermal and zero-point expansion."]}, "run_times": {"this_property": ["r²SCAN+rVV10 single point with electric field gradients (80 atoms, 60 k-points): 79 s on 16 vCPUs (Intel Xeon).", "r²SCAN+rVV10 single point (80 atoms, 60 k-points): 1.8 min on 16 vCPUs (Intel Xeon).", "Together these used 50 vCPU-minutes."]}}